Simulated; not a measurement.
{"formula": "NbCoRuIn", "space_group": "F-43m", "property": "Mössbauer parameters", "of": {"nucleus": "99Ru"}, "method": {"name": "r²SCAN", "program": "dft", "known_error": "In our tests its isomer shifts missed 11 measured ones by 0.06 mm/s on average, of a range of 1.9."}, "notes": ["The parameters are for atoms at rest. Velocities are for the γ ray of 89.4 keV. The coupling is eQVzz, for the excited level's tabulated quadrupole moment Q of +231 mb (Stone, IAEA, INDC(NDS)-0833, 2021).", "The hyperfine field rests on the calculated magnetic order, leaves out its orbital and dipolar parts, which can be as large, and isn't given as a value. In our tests on two oxides, with parallel spins, it was 0.9 and 2.9 times the measured one.", "The isomer shift is against Ru metal, from the density at the nucleus by a straight line that is fitted to the measured shifts of 11 sites. Four of those are complex ions, which we calculated in salts of our own choice. We haven't compared this nucleus's calculated couplings with measured ones.", "Spin–orbit coupling is left out, which can move the gradients at and beside In. In our tests it moved some heavy elements' by next to nothing, and Bi's in Bi₂Se₃ by over half.", "The gradients are those of the magnetic state, whose order, uneven filling of the orbitals or slight distortion can give a site a gradient or an asymmetry that the structure's symmetry forbids.", "The remaining notes are on the crystal's structure and ground state.", "r²SCAN puts the magnetic metals Cr, Fe and Co too low in energy beside many of their compounds, so one that has been made can seem unstable, most of all where that element is among its competing phases.", "r²SCAN can give a metal moments that are too large, or that the real one lacks, and can choose the wrong order."], "values": {"sites": {"Ru": {"isomer_shift_mm_per_s": -0.24, "quadrupole_coupling_mm_per_s": -0.04, "Vzz_1e21_V_per_m2": -0.58, "asymmetry": 0, "Vzz_axis": "along ⟨100⟩", "contact_hyperfine_field_T": null}}}, "structure": {"cell": {"a": 6.273}, "sites": [["Nb", "4a", 0, 0, 0], ["Co", "4c", 0.25, 0.25, 0.25], ["Ru", "4d", 0.75, 0.75, 0.75], ["In", "4b", 0.5, 0.5, 0.5]], "relaxed_in": "r²SCAN", "starting_structure": "a calculated one from the Open Quantum Materials Database"}, "ground_state": {"method": "r²SCAN", "program": "dft", "energy_above_hull_meV_per_atom": 49, "magnetic_order": "antiferromagnetic"}, "notes_on_the_results": {"notes": ["At Ru the calculation gives a contact hyperfine field of size 0.1 T.", "By Löwdin's projections, Ru's d orbitals hold 7.49 electrons, and dxy + dx²−y² − (dxz + dyz)/2 − dz² is −0.01, with z along the axis of Vzz. These counts move charge from anions to cations, so they compare only between sites with like neighbours, and to about 0.03 electron. A positive imbalance makes Vzz more positive, but uneven p orbitals, which aren't counted, often outweigh it.", "The structure's symmetry would allow no gradient at Ru, but the magnetic order, or a distortion too slight to be shown, breaks that symmetry."]}, "run_times": {"this_property": ["r²SCAN single point with electric field gradients, 2 runs (8 atoms, spin-polarised): 22 s (1,372 k-points) and 2.0 min (3,042 k-points) on 16 vCPUs.", "r²SCAN single point (8 atoms, 720 k-points, spin-polarised): 51 s on 4 vCPUs (AMD EPYC).", "Together these used 42 vCPU-minutes."]}}